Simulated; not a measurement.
{"formula": "YScRh", "space_group": "P-62m", "property": "orbital make-up of the electronic states", "method": {"name": "r²SCAN, with Löwdin's projections of the states", "program": "our DFT code", "known_error": "In our tests on 61 crystals, our DFT code and VASP agreed within 0.05 eV on a centre and 1 point on a share nine times in ten, but another choice of orbitals often changes a share by 10 to 60% of itself, and typically moves a centre by 0.1 eV, or by 0.3 for an early metal's d and 0.7 for a metal's p."}, "notes": ["Our DFT code projects the states on free atoms' orbitals, made orthogonal by Löwdin's method, and our own script averages over energy, so counts and shares are approximate.", "A shell's centre is the mean energy of the middle 80% of its filled states, over all its element's atoms, and its marks are the means around their 10% and 90% points. Its count includes its share of the bonds, so a formally empty shell has one too.", "Energies are from the Fermi level, and states are counted down to −12 eV, or −17 for Y 4d and Sc 3d. A shell may have gaps between its marks, so its centre is a mean and needn't be a level. Weight in a distant band can pull a mark far out, and the centre too.", "Densities of states are of both spins, and are converged to about 5%, except beside narrow peaks and in dips. Those at the Fermi level are averaged over about 0.1 eV, so beside a steep edge they take in its tail.", "The rest of the states lies in shells that aren't named, such as most elements' outer s, or in no orbital, as between the atoms. Most metals' empty p shells aren't projected on, so their neighbours' counts and shares take in part of that weight.", "The d shells of Y and Sc are wide enough to take in part of the neighbours' states, so their weight in the filled states and at the Fermi level can be too high."], "caution": "The crystal's structure or ground state is in some doubt; see the notes after the results.", "values": {"filled_shells": {"Y 4d": {"electrons_per_atom": 2.0, "centre_eV": -1.94, "lower_mark_eV": -3.3, "upper_mark_eV": -0.1}, "Sc 3d": {"electrons_per_atom": 1.8, "centre_eV": -1.8, "lower_mark_eV": -3.3, "upper_mark_eV": -0.1}, "Rh 4d": {"electrons_per_atom": 8.4, "centre_eV": -2.62, "lower_mark_eV": -3.3, "upper_mark_eV": -2.0}}, "states_at_the_fermi_level_per_eV_per_atom": 1.28, "mean_states_per_eV_per_atom_in_ranges_from_the_fermi_level": {"−1.5 to 0 eV": 0.57, "−0.3 to 0 eV": 1.07, "0 to 0.3 eV": 1.17, "0 to 1.5 eV": 1.18}, "shares_at_the_fermi_level_percent": {"Y 4d": 38, "Sc 3d": 32, "Rh 4d": 9, "the rest": 22}, "states_at_the_fermi_level_per_eV_per_atom_of_its_element": {"Y 4d": 1.46, "Sc 3d": 1.22, "Rh 4d": 0.34}}, "structure": {"cell": {"a": 7.036, "c": 4.608}, "sites": [["Y", "3f", 0.4108, 0, 0], ["Sc", "3g", 0.7415, 0, 0.5], ["Rh", "1a", 0, 0, 0], ["Rh", "2d", "1/3", "2/3", 0.5]], "relaxed_in": "r²SCAN", "starting_structure": "a calculated one from the Alexandria database"}, "ground_state": {"method": "r²SCAN", "program": "our DFT code", "energy_above_hull_meV_per_atom": 43, "magnetic_order": "none"}, "notes_on_the_results": {"notes": ["Within 1.5 eV of the Fermi level the density of states, per eV and atom and averaged over about 0.1 eV, is highest (2.18) at +1.45 eV. Within 1.5 eV of the Fermi level it is lowest (0.36) at −0.60 eV.", "The remaining notes are on the crystal's structure and ground state.", "The crystal lies 43 meV per atom above another structure of this formula, one built by analogy with a form of TbRhSb, in space group Pnma."]}, "run_times": {"this_property": ["Our DFT code, r²SCAN single point with density of states (9 atoms, 288 k-points, 1,694-point k-mesh for the density of states): 19 s on 16 vCPUs (AMD EPYC)."]}}